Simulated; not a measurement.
{"formula": "Bi3Mg2Nb3O14", "space_group": "R-3m", "property": "phonon spectrum", "method": {"name": "harmonic phonons by finite displacements in r²SCAN", "program": "Our DFT code for the forces and phonopy 4.13 for the interpolation, with our own scripts for the force constants and sums", "known_error": "In our tests of r²SCAN, 11 of 136 crystals with a measured structure had an imaginary mode, and in 7 crystals whose lowest mode was at 20i to 73i cm⁻¹, VASP's lay within 9 cm⁻¹ of it."}, "notes": ["The force constants are from frozen waves at 4 distinct wavevectors, on a superlattice that is at least 14 Å across.", "The LO–TO splitting is from Born charges and ε∞ found by perturbation theory in our DFT code with r²SCAN.", "The zone's boundary is listed only where a wave doubles the cell.", "The dispersion's lines are in the reciprocal axes of the conventional cell, and run from Γ up to the wave that doubles the primitive cell. A point with * is interpolated, which is least sure for the lowest branches, and can make a real mode imaginary. At ζ = 0 the longitudinal modes have their shift for that direction.", "A negative frequency is an imaginary one.", "Wavevectors q are in the reciprocal axes of the conventional cell.", "The vibrations are calculated without spin–orbit coupling, which can shift them with such heavy atoms.", "The remaining notes are on the crystal's structure and ground state.", "With spin–orbit coupling a gap in r²SCAN is usually too narrow, so it needn't be nearer the real one than the gap without."], "caution": "Some of these results are doubtful; see the notes after them.", "values": {"has_imaginary_modes": true, "most_imaginary_frequency_cm-1": -190, "most_imaginary_at": "Γ", "highest_frequency_cm-1": 866, "optical_frequencies_at_gamma_cm-1": [-190, -190, -176, -176, -128, -102, -84, -84, -52, -52, -33, 40, 40, 70, 104, 104, 146, 146, 149, 180, 180, 188, 188, 188, 203, 221, 221, 227, 253, 257, 257, 263, 263, 285, 316, 316, 316, 331, 331, 345, 382, 382, 391, 398, 409, 409, 458, 458, 458, 477, 510, 529, 529, 560, 578, 578, 583, 583, 597, 612, 729, 855, 855], "frequencies_at_zone_boundary_cm-1": {"q = (0, 0, 3/2)": [-187, -187, -72, -59, -59, -51, -38, -38, 28, 28, 68, 68, 88, 135, 138, 138, 140, 140, 156, 165, 165, 172, 172, 183, 186, 196, 210, 210, 221, 221, 253, 253, 272, 277, 277, 287, 288, 311, 330, 330, 332, 332, 358, 365, 365, 372, 372, 383, 411, 453, 470, 470, 492, 492, 493, 575, 575, 594, 597, 606, 606, 612, 687, 750, 856, 856], "q = (1/2, 0, 1/2)": [-172, -146, -144, -121, -94, -85, -45, 22, 51, 59, 68, 74, 84, 87, 95, 105, 122, 123, 125, 144, 154, 174, 185, 189, 196, 197, 213, 219, 221, 236, 257, 266, 268, 282, 286, 295, 303, 305, 323, 331, 332, 341, 348, 361, 371, 379, 380, 400, 408, 448, 451, 466, 496, 504, 522, 545, 562, 574, 602, 611, 618, 649, 650, 784, 843, 856], "q = (0, 1/2, 1)": [-171, -141, -110, -101, -62, -43, 32, 33, 41, 54, 62, 72, 91, 107, 112, 138, 140, 147, 153, 154, 163, 174, 192, 198, 201, 202, 210, 226, 230, 234, 251, 259, 263, 287, 292, 295, 310, 312, 322, 330, 332, 342, 343, 352, 354, 373, 377, 386, 405, 447, 462, 462, 467, 510, 515, 541, 574, 582, 611, 612, 621, 655, 667, 782, 827, 861]}, "dispersion_cm-1": {"(ζ, 0, 0)": {"ζ = 0": [-190, -183, -176, -130, -128, -102, -84, -73, -52, -35, -33, 0, 0, 0, 40, 70, 103, 104, 140, 146, 149, 180, 180, 187, 188, 188, 203, 212, 221, 227, 251, 253, 257, 263, 263, 285, 287, 316, 316, 316, 331, 345, 382, 382, 382, 391, 398, 409, 458, 458, 458, 476, 477, 510, 529, 560, 569, 578, 578, 583, 597, 612, 716, 729, 856, 856], "ζ = 3/4*": [-180, -160, -98, -74, -63, -51, -30, 26, 57, 60, 66, 95, 99, 99, 102, 116, 116, 120, 131, 155, 162, 165, 173, 174, 180, 209, 212, 226, 237, 241, 251, 255, 265, 274, 288, 299, 299, 311, 316, 317, 335, 340, 352, 357, 364, 374, 378, 387, 403, 455, 464, 471, 488, 501, 507, 564, 566, 583, 601, 608, 616, 622, 708, 732, 852, 857], "ζ = 3/2": [-171, -141, -110, -101, -62, -43, 32, 33, 41, 54, 62, 72, 91, 107, 112, 138, 140, 147, 153, 154, 163, 174, 192, 198, 201, 202, 210, 226, 230, 234, 251, 259, 263, 287, 292, 295, 310, 312, 322, 330, 332, 342, 343, 352, 354, 373, 377, 386, 405, 447, 462, 462, 467, 510, 515, 541, 574, 582, 611, 612, 621, 655, 667, 782, 827, 861]}, "(ζ, ζ, 0)": {"ζ = 0": [-190, -183, -176, -130, -128, -102, -84, -73, -52, -35, -33, 0, 0, 0, 40, 70, 103, 104, 140, 146, 149, 180, 180, 187, 188, 188, 203, 212, 221, 227, 251, 253, 257, 263, 263, 285, 287, 316, 316, 316, 331, 345, 382, 382, 382, 391, 398, 409, 458, 458, 458, 476, 477, 510, 529, 560, 569, 578, 578, 583, 597, 612, 716, 729, 856, 856], "ζ = 1/3*": [-161, -161, -111, -108, -50, -42, -17, 41, 55, 64, 71, 74, 98, 100, 107, 123, 138, 142, 143, 155, 168, 170, 180, 182, 190, 205, 225, 228, 232, 236, 260, 263, 269, 285, 289, 300, 301, 309, 311, 317, 319, 341, 346, 348, 372, 379, 389, 391, 394, 449, 463, 468, 470, 505, 514, 547, 563, 578, 614, 615, 637, 638, 652, 807, 809, 866], "ζ = 1/2": [-171, -141, -110, -101, -62, -43, 32, 33, 41, 54, 62, 72, 91, 107, 112, 138, 140, 147, 153, 154, 163, 174, 192, 198, 201, 202, 210, 226, 230, 234, 251, 259, 263, 287, 292, 295, 310, 312, 322, 330, 332, 342, 343, 352, 354, 373, 377, 386, 405, 447, 462, 462, 467, 510, 515, 541, 574, 582, 611, 612, 621, 655, 667, 782, 827, 861]}, "(0, 0, ζ)": {"ζ = 0": [-190, -190, -176, -176, -102, -84, -84, -52, -52, -33, 0, 0, 0, 40, 40, 69, 104, 104, 145, 146, 146, 172, 180, 180, 188, 188, 188, 203, 221, 221, 251, 257, 257, 263, 263, 281, 285, 316, 316, 327, 331, 331, 358, 382, 382, 398, 409, 409, 419, 458, 458, 458, 510, 529, 529, 549, 578, 578, 583, 583, 597, 612, 710, 729, 856, 856], "ζ = 3/4*": [-188, -188, -111, -111, -86, -47, -47, -46, 20, 20, 32, 32, 64, 84, 84, 104, 109, 109, 142, 142, 154, 175, 175, 177, 184, 184, 189, 191, 243, 243, 262, 264, 264, 276, 276, 283, 286, 308, 308, 323, 329, 329, 359, 374, 374, 385, 385, 390, 408, 461, 469, 469, 498, 512, 512, 571, 571, 574, 597, 600, 600, 612, 698, 741, 856, 856], "ζ = 3/2": [-187, -187, -72, -59, -59, -51, -38, -38, 28, 28, 68, 68, 88, 135, 138, 138, 140, 140, 156, 165, 165, 172, 172, 183, 186, 196, 210, 210, 221, 221, 253, 253, 272, 277, 277, 287, 288, 311, 330, 330, 332, 332, 358, 365, 365, 372, 372, 383, 411, 453, 470, 470, 492, 492, 493, 575, 575, 594, 597, 606, 606, 612, 687, 750, 856, 856]}}, "density_of_states": {"bin_width_cm-1": 50, "percent_of_modes": [3, 7, 8, 9, 8, 8, 10, 8, 2, 6, 3, 4, 6, 1, 1, 1, 1, 2], "percent_imaginary": 10.5}, "mean_frequency_cm-1": null, "zero_point_energy_meV_per_atom": null, "vibrational_entropy_J_per_K_mol_atoms": null, "isochoric_heat_capacity_J_per_K_mol_atoms": null}, "structure": {"cell": {"a": 7.447, "c": 17.601}, "sites": [["Bi", "9d", 0.5, 0, 0.5], ["Mg", "3a", 0, 0, 0], ["Mg", "3b", 0, 0, 0.5], ["Nb", "9e", 0.5, 0, 0], ["O", "6c", 0, 0, 0.1109], ["O", "18h", 0.1307, 0.8693, 0.6858], ["O", "18h", 0.1444, 0.8556, 0.4434]], "relaxed_in": "r²SCAN", "starting_structure": "a calculated one from the Materials Project"}, "ground_state": {"method": "r²SCAN", "program": "our DFT code", "energy_above_hull_meV_per_atom": 68, "magnetic_order": "none"}, "notes_on_the_results": {"notes": ["There are imaginary modes at 4 of the 4 wavevectors that were calculated. The lowest calculated mode is 190i cm⁻¹ at Γ. It has 69% of its kinetic energy on Mg and 28% on O, and moves the atoms mostly perpendicular to c. Mg moves furthest. So the crystal would distort at 0 K, unless zero-point motion prevents it. Heat can make such a structure stable, which harmonic phonons can't show.", "The optical frequencies at Γ are without the shift of the longitudinal modes, which takes none above the highest.", "The sums over the modes don't count as values, since they need every mode to be real. With every imaginary mode, which is 10.5% of all, taken as a real one of the same size, the sums over the zone give a mean frequency of 307 cm⁻¹, a zero-point energy of 57.1 meV per atom, and at 298 K an entropy of 25.0 and a heat capacity of 20.1 J/(K·mol of atoms). The lowest gap in the spectrum runs from 529 to 541 cm⁻¹.", "The remaining notes are on the crystal's structure and ground state.", "Without spin–orbit coupling, a wide gap in r²SCAN of an oxide of Bi is typically within about 10% of the measured edge of absorption."]}, "run_times": {"this_property": ["Our DFT code, r²SCAN single point (22 atoms, 4×4×4 k-mesh): 18 s on 4 vCPUs (Intel Xeon).", "Our DFT code, r²SCAN single point, 70 runs: from 10 s (22 atoms, 4×4×4 k-mesh) to 41 s (44 atoms, 32 k-points) on 16 vCPUs, summing to 27 min.", "Our DFT code, r²SCAN DFPT permittivity and Born charges with their ground state (22 atoms, 4×4×4 k-mesh, further k-points of its own for the field's response): 44 s on 16 vCPUs (AMD EPYC).", "phonopy, phonon spectrum and thermal properties from given force constants (22 atoms): 5 s on 4 vCPUs (AMD EPYC).", "phonopy, phonon density of states from given force constants (22 atoms): 3 s on 4 vCPUs (AMD EPYC).", "phonopy, phonon dispersion from given force constants (22 atoms): 2 s on 4 vCPUs (AMD EPYC).", "Together these used 7.3 vCPU-hours."]}}